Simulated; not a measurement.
{"formula": "PtAuInTe3", "space_group": "Cmcm", "property": "electric field gradients and quadrupole couplings", "method": {"name": "r²SCAN+rVV10", "program": "dft", "known_error": "These runs use's own PAW data, which differ from the ground state's."}, "notes": ["The gradients are for atoms at rest. Vzz is the tensor's principal value of largest size. A coupling is the size of eQVzz/h, for the isotope's tabulated quadrupole moment Q (Stone, IAEA, INDC(NDS)-0833, 2021). A site's number counts its element's sites in the structure's order.", "Spin–orbit coupling is left out, which can move the gradients at and beside Pt, Au, In and Te. In our tests it moved some heavy elements' by next to nothing, and Bi's in Bi₂Se₃ by over half.", "We haven't compared a gradient at Pt with measurement, so the known error doesn't cover it."], "caution": "Some of these results are doubtful; see the notes after them.", "values": {"sites": {"Pt": {"Vzz_1e21_V_per_m2": 9.69, "asymmetry": 0.88}, "Au": {"Vzz_1e21_V_per_m2": -14.8, "asymmetry": 0.12, "Vzz_axis": "along c (towards a neighbouring Te)", "isotope": "197Au", "quadrupole_coupling_size_MHz": 196, "highest_NQR_line_MHz": 98.4}, "In": {"Vzz_1e21_V_per_m2": 10.7, "asymmetry": 0.15, "isotope": "115In", "quadrupole_coupling_size_MHz": 199, "highest_NQR_line_MHz": 33.1}, "Te1": {"Vzz_1e21_V_per_m2": 26.6, "asymmetry": 0.91}, "Te2": {"Vzz_1e21_V_per_m2": 9.74, "asymmetry": 0.44}}}, "structure": {"cell": {"a": 4.057, "b": 12.733, "c": 11.588}, "sites": [["Pt", "4a", 0, 0, 0], ["Au", "4c", 0, 0.3419, 0.25], ["In", "4c", 0, 0.6912, 0.25], ["Te", "4c", 0, 0.0142, 0.25], ["Te", "8f", 0, 0.3642, 0.0146]], "relaxed_in": "r²SCAN+rVV10", "starting_structure": "a calculated one from the Open Quantum Materials Database"}, "ground_state": {"method": "r²SCAN+rVV10", "program": "dft", "energy_above_hull_meV_per_atom": 76, "magnetic_order": "none"}, "notes_on_the_results": {"notes": ["By Löwdin's projections in the DFT code, Au's d orbitals hold 9.63 electrons, and dxy + dx²−y² − (dxz + dyz)/2 − dz² is +0.05, with z along the axis of Vzz. These counts move charge from anions to cations, so they compare only between sites with like neighbours, and to about 0.03 electron. A positive imbalance makes Vzz more positive, but uneven p orbitals, which aren't counted, often outweigh it.", "The gradient at Pt is what is left of large parts that cancel.", "The gradient at Au is less sure than the known error says. Those of linear gold(I) were 11 to 38% too small, and those of square-planar gold(III) up to 1.9 mm/s off, most of all where the measured one is near zero.", "At Pt, In, Te1 and Te2, a coarser mesh of k-points may change the gradient by up to a quarter, or by 0.04 × 10²¹ V/m² where it is small.", "Where the asymmetry is near 1, Vzz's sign and axis say little."]}, "run_times": {"this_property": ["r²SCAN+rVV10 single point with electric field gradients (12 atoms, 648 k-points): 3.1 min on 4 vCPUs (Intel Xeon).", "r²SCAN+rVV10 single point with electric field gradients on a coarser k-mesh as a check (12 atoms, 288 k-points): 42 s on 4 vCPUs (Intel Xeon).", "r²SCAN+rVV10 single point (12 atoms, 288 k-points): 27 s on 16 vCPUs (Intel Xeon).", "Together these used 22 vCPU-minutes."]}}